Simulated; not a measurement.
{"material": "amorphous Al₀.₉Ga₀.₁O₀.₉₁N₀.₃₉ on GaN", "family": "amorphous insulators on GaN and silicon carbide", "design": {"channel": "GaN", "host": "Al", "guest": "Ga", "share": 0.1, "nitrogen": 0.3}, "what": "one periodic stack of amorphous Al₀.₉Ga₀.₁O₀.₉₁N₀.₃₉ and GaN(0001), with two interfaces", "formula": "Al54Ga126H18N146O60", "method": "Quenched from the melt with the learned potential PET-MAD, and partly relaxed in r²SCAN with the channel's inner planes held. The barriers use this stack's line-up, HSE06 edges for the channel, and dielectric-dependent PBE0 edges for the vibrating glass. The channel is two mirrored halves, whose backs are capped with hydrogen and face each other across a gap.", "check_against_measurements": {"summary": "Barriers for holes were compared with 18 photoemission values from three groups, mostly of simple oxides on GaN. A change of insulator within one group's values was 0.63 eV off, against 1.03 eV for predicting no change, but among the metal oxides alone it was hardly better than predicting no change. Barriers for electrons failed the same check (1.6 eV off, no better than no change), and oxynitrides, the interface's own dipole and the other properties are unchecked.", "properties": {"barrier for holes": {"bar": "missed, with an error in a change of 0.63 eV, where 0.5 was allowed and predicting no change gives 1.03", "least_change_taken_as_resolved": "0.65 eV"}}, "failed": {"barrier for electrons": "an error in a change of 1.63 eV, against a bar of 0.50 and 1.60 for predicting no change"}}, "known_limit": "Against 12 measured cases on GaN and SiC, ten of this method's conduction edges were within about 0.8 eV, as often high as low. MgO's was about 3 eV too low, and that of an oxide of Al and Ti 1.5 eV too high. So a change in the barrier for electrons between insulators was no better than predicting none.", "caveats": ["By our own rule, a cell is partly crystallised if its cations' strongest Bragg peak is over half a perfect crystal's. Glassy ones have 0.15 to 0.4 of it, and some lie between.", "The hybrid's gaps of these glasses can miss those of real films by about 2 eV either way. Silica's is 9.9 eV against a measured 8.9 (Afanas'ev and Stesmans, 2000), and MgO's barriers on GaN are 2.3 eV for holes and 0.1 for electrons, against a measured 1.2 and 2.8 (Supardan and colleagues, 2019)."], "against_photoemission": "This very pair wasn't compared. In the check's Al₂O₃ on GaN, the insulator's conduction edge over the channel's valence edge is 0.13 eV above the median of 3 series of measurements (whose values span 0.8 eV), and the barrier for holes is within 0.1 eV of the median of 2 series of measurements (whose values span 0.8 eV). Nitrogen moves the valence edge, and this design may miss by another amount.", "quench_ps": 13.8, "partly_crystallised": false, "strongest_bragg_peak_of_the_cations": 0.328, "barriers_ev": {"electrons": 2.446, "holes": -0.479}, "r2scan_gap_at_one_k_point_ev": 0.092, "largest_force_left_ev_angstrom": 0.078, "structure_from_learned_potential": {"lattice_angstrom": [[9.567, 5.524, 0.0], [-9.567, 5.524, 0.0], [0.0, 0.0, 47.919]], "sites_fractional": [["Ga", 0.0038, 0.4974, 0.5845], ["Ga", 0.173, 0.8303, 0.5843], ["Ga", 0.0043, 0.0002, 0.586], ["Ga", 0.1716, 0.3318, 0.5835], ["Ga", 0.3369, 0.6622, 0.5845], ["Ga", 0.3356, 0.1642, 0.5834], ["Ga", 0.5054, 0.5023, 0.5854], ["Ga", 0.6741, 0.8277, 0.5864], ["Ga", 0.507, 0.0007, 0.5827], ["Ga", 0.6722, 0.335, 0.5846], ["Ga", 0.8372, 0.6634, 0.5847], ["Ga", 0.8388, 0.1644, 0.5853], ["N", 0.1709, 0.6644, 0.5713], ["N", 0.3376, 0.9978, 0.5711], ["N", 0.1687, 0.1642, 0.5715], ["N", 0.3358, 0.497, 0.5711], ["N", 0.5068, 0.8308, 0.5735], ["N", 0.5032, 0.332, 0.5726], ["N", 0.6749, 0.6672, 0.5709], ["N", 0.8368, 0.9972, 0.5724], ["N", 0.6739, 0.1681, 0.5716], ["N", 0.8383, 0.4993, 0.5712], ["N", 0.0057, 0.8336, 0.5737], ["N", 0.0036, 0.3304, 0.5716], ["Ga", 0.167, 0.6661, 0.5308], ["Ga", 0.3335, 0.9996, 0.5305], ["Ga", 0.1663, 0.1662, 0.5307], ["Ga", 0.3338, 0.4996, 0.5308], ["Ga", 0.5013, 0.8324, 0.5314], ["Ga", 0.5007, 0.3338, 0.5313], ["Ga", 0.6677, 0.667, 0.5309], ["Ga", 0.8335, 0.9994, 0.5315], ["Ga", 0.6683, 0.1676, 0.5309], ["Ga", 0.834, 0.5001, 0.5308], ["Ga", 0.0004, 0.8335, 0.5316], ["Ga", 0.0002, 0.3329, 0.5309], ["N", 0.0, 0.5, 0.518], ["N", 0.1667, 0.8333, 0.518], ["N", 0.0, 0.0, 0.518], ["N", 0.1667, 0.3333, 0.518], ["N", 0.3333, 0.6667, 0.518], ["N", 0.3333, 0.1667, 0.518], ["N", 0.5, 0.5, 0.518], ["N", 0.6667, 0.8333, 0.518], ["N", 0.5, 0.0, 0.518], ["N", 0.6667, 0.3333, 0.518], ["N", 0.8333, 0.6667, 0.518], ["N", 0.8333, 0.1667, 0.518], ["Ga", 0.0, 0.5, 0.4771], ["Ga", 0.1667, 0.8333, 0.4771], ["Ga", 0.0, 0.0, 0.4771], ["Ga", 0.1667, 0.3333, 0.4771], ["Ga", 0.3333, 0.6667, 0.4771], ["Ga", 0.3333, 0.1667, 0.4771], ["Ga", 0.5, 0.5, 0.4771], ["Ga", 0.6667, 0.8333, 0.4771], ["Ga", 0.5, 0.0, 0.4771], ["Ga", 0.6667, 0.3333, 0.4771], ["Ga", 0.8333, 0.6667, 0.4771], ["Ga", 0.8333, 0.1667, 0.4771], ["N", 0.1667, 0.6667, 0.4638], ["N", 0.3333, 1.0, 0.4638], ["N", 0.1667, 0.1667, 0.4638], ["N", 0.3333, 0.5, 0.4638], ["N", 0.5, 0.8333, 0.4638], ["N", 0.5, 0.3333, 0.4638], ["N", 0.6667, 0.6667, 0.4638], ["N", 0.8333, 1.0, 0.4638], ["N", 0.6667, 0.1667, 0.4638], ["N", 0.8333, 0.5, 0.4638], ["N", 0.0, 0.8333, 0.4638], ["N", 1.0, 0.3333, 0.4638], ["Ga", 0.1667, 0.6667, 0.4229], ["Ga", 0.3333, 1.0, 0.4229], ["Ga", 0.1667, 0.1667, 0.4229], ["Ga", 0.3333, 0.5, 0.4229], ["Ga", 0.5, 0.8333, 0.4229], ["Ga", 0.5, 0.3333, 0.4229], ["Ga", 0.6667, 0.6667, 0.4229], ["Ga", 0.8333, 1.0, 0.4229], ["Ga", 0.6667, 0.1667, 0.4229], ["Ga", 0.8333, 0.5, 0.4229], ["Ga", 0.0, 0.8333, 0.4229], ["Ga", 1.0, 0.3333, 0.4229], ["N", 0.0, 0.5, 0.4096], ["N", 0.1667, 0.8333, 0.4096], ["N", 0.0, 0.0, 0.4096], ["N", 0.1667, 0.3333, 0.4096], ["N", 0.3333, 0.6667, 0.4096], ["N", 0.3333, 0.1667, 0.4096], ["N", 0.5, 0.5, 0.4096], ["N", 0.6667, 0.8333, 0.4096], ["N", 0.5, 0.0, 0.4096], ["N", 0.6667, 0.3333, 0.4096], ["N", 0.8333, 0.6667, 0.4096], ["N", 0.8333, 0.1667, 0.4096], ["Ga", 0.0, 0.5, 0.3687], ["Ga", 0.1667, 0.8333, 0.3687], ["Ga", 0.0, 0.0, 0.3687], ["Ga", 0.1667, 0.3333, 0.3687], ["Ga", 0.3333, 0.6667, 0.3687], ["Ga", 0.3333, 0.1667, 0.3687], ["Ga", 0.5, 0.5, 0.3687], ["Ga", 0.6667, 0.8333, 0.3687], ["Ga", 0.5, 0.0, 0.3687], ["Ga", 0.6667, 0.3333, 0.3687], ["Ga", 0.8333, 0.6667, 0.3687], ["Ga", 0.8333, 0.1667, 0.3687], ["N", 0.1667, 0.6667, 0.3554], ["N", 0.3333, 1.0, 0.3554], ["N", 0.1667, 0.1667, 0.3554], ["N", 0.3333, 0.5, 0.3554], ["N", 0.5, 0.8333, 0.3554], ["N", 0.5, 0.3333, 0.3554], ["N", 0.6667, 0.6667, 0.3554], ["N", 0.8333, 1.0, 0.3554], ["N", 0.6667, 0.1667, 0.3554], ["N", 0.8333, 0.5, 0.3554], ["N", 0.0, 0.8333, 0.3554], ["N", 1.0, 0.3333, 0.3554], ["H", 0.3333, 1.0, 0.3341], ["H", 0.1667, 0.1667, 0.3341], ["H", 0.3333, 0.5, 0.3341], ["H", 0.5, 0.8333, 0.3341], ["H", 0.6667, 0.6667, 0.3341], ["H", 0.6667, 0.1667, 0.3341], ["H", 0.8333, 0.5, 0.3341], ["H", 0.0, 0.8333, 0.3341], ["H", 1.0, 0.3333, 0.3341], ["Ga", 0.994, 0.5002, 0.0008], ["Ga", 0.1635, 0.8367, 0.9982], ["Ga", 0.9973, 0.0047, 0.0012], ["Ga", 0.1635, 0.3368, 0.9987], ["Ga", 0.3319, 0.6689, 0.0016], ["Ga", 0.3298, 0.1735, 0.9962], ["Ga", 0.4944, 0.5011, 0.0007], ["Ga", 0.6642, 0.8375, 0.003], ["Ga", 0.4968, 0.0032, 0.0021], ["Ga", 0.6615, 0.3347, 0.9989], ["Ga", 0.8275, 0.6727, 0.0037], ["Ga", 0.831, 0.171, 0.0015], ["N", 0.1633, 0.6693, 0.012], ["N", 0.3278, 0.0025, 0.012], ["N", 0.1651, 0.1698, 0.0127], ["N", 0.3295, 0.5017, 0.0138], ["N", 0.4968, 0.8367, 0.0143], ["N", 0.4969, 0.3358, 0.0131], ["N", 0.6593, 0.6682, 0.0144], ["N", 0.8305, 0.004, 0.0146], ["N", 0.6638, 0.1696, 0.0138], ["N", 0.8274, 0.5028, 0.0137], ["N", 0.0001, 0.8385, 0.0137], ["N", 0.998, 0.3376, 0.0141], ["Ga", 0.166, 0.6672, 0.0539], ["Ga", 0.3317, 0.0008, 0.0535], ["Ga", 0.1678, 0.1677, 0.0536], ["Ga", 0.3325, 0.4993, 0.0544], ["Ga", 0.4995, 0.8338, 0.0551], ["Ga", 0.4994, 0.3329, 0.0537], ["Ga", 0.665, 0.666, 0.0552], ["Ga", 0.8337, 0.0011, 0.055], ["Ga", 0.6667, 0.1676, 0.0545], ["Ga", 0.8321, 0.4992, 0.0545], ["Ga", 0.0013, 0.8348, 0.0546], ["Ga", 0.0007, 0.3341, 0.0545], ["N", 0.0, 0.5, 0.0676], ["N", 0.1667, 0.8333, 0.0676], ["N", 0.0, 0.0, 0.0676], ["N", 0.1667, 0.3333, 0.0676], ["N", 0.3333, 0.6667, 0.0676], ["N", 0.3333, 0.1667, 0.0676], ["N", 0.5, 0.5, 0.0676], ["N", 0.6667, 0.8333, 0.0676], ["N", 0.5, 0.0, 0.0676], ["N", 0.6667, 0.3333, 0.0676], ["N", 0.8333, 0.6667, 0.0676], ["N", 0.8333, 0.1667, 0.0676], ["Ga", 0.0, 0.5, 0.1084], ["Ga", 0.1667, 0.8333, 0.1084], ["Ga", 0.0, 0.0, 0.1084], ["Ga", 0.1667, 0.3333, 0.1084], ["Ga", 0.3333, 0.6667, 0.1084], ["Ga", 0.3333, 0.1667, 0.1084], ["Ga", 0.5, 0.5, 0.1084], ["Ga", 0.6667, 0.8333, 0.1084], ["Ga", 0.5, 0.0, 0.1084], ["Ga", 0.6667, 0.3333, 0.1084], ["Ga", 0.8333, 0.6667, 0.1084], ["Ga", 0.8333, 0.1667, 0.1084], ["N", 0.1667, 0.6667, 0.1218], ["N", 0.3333, 1.0, 0.1218], ["N", 0.1667, 0.1667, 0.1218], ["N", 0.3333, 0.5, 0.1218], ["N", 0.5, 0.8333, 0.1218], ["N", 0.5, 0.3333, 0.1218], ["N", 0.6667, 0.6667, 0.1218], ["N", 0.8333, 1.0, 0.1218], ["N", 0.6667, 0.1667, 0.1218], ["N", 0.8333, 0.5, 0.1218], ["N", 0.0, 0.8333, 0.1218], ["N", 1.0, 0.3333, 0.1218], ["Ga", 0.1667, 0.6667, 0.1626], ["Ga", 0.3333, 1.0, 0.1626], ["Ga", 0.1667, 0.1667, 0.1626], ["Ga", 0.3333, 0.5, 0.1626], ["Ga", 0.5, 0.8333, 0.1626], ["Ga", 0.5, 0.3333, 0.1626], ["Ga", 0.6667, 0.6667, 0.1626], ["Ga", 0.8333, 1.0, 0.1626], ["Ga", 0.6667, 0.1667, 0.1626], ["Ga", 0.8333, 0.5, 0.1626], ["Ga", 0.0, 0.8333, 0.1626], ["Ga", 1.0, 0.3333, 0.1626], ["N", 0.0, 0.5, 0.176], ["N", 0.1667, 0.8333, 0.176], ["N", 0.0, 0.0, 0.176], ["N", 0.1667, 0.3333, 0.176], ["N", 0.3333, 0.6667, 0.176], ["N", 0.3333, 0.1667, 0.176], ["N", 0.5, 0.5, 0.176], ["N", 0.6667, 0.8333, 0.176], ["N", 0.5, 0.0, 0.176], ["N", 0.6667, 0.3333, 0.176], ["N", 0.8333, 0.6667, 0.176], ["N", 0.8333, 0.1667, 0.176], ["Ga", 0.0, 0.5, 0.2168], ["Ga", 0.1667, 0.8333, 0.2168], ["Ga", 0.0, 0.0, 0.2168], ["Ga", 0.1667, 0.3333, 0.2168], ["Ga", 0.3333, 0.6667, 0.2168], ["Ga", 0.3333, 0.1667, 0.2168], ["Ga", 0.5, 0.5, 0.2168], ["Ga", 0.6667, 0.8333, 0.2168], ["Ga", 0.5, 0.0, 0.2168], ["Ga", 0.6667, 0.3333, 0.2168], ["Ga", 0.8333, 0.6667, 0.2168], ["Ga", 0.8333, 0.1667, 0.2168], ["N", 0.1667, 0.6667, 0.2302], ["N", 0.3333, 1.0, 0.2302], ["N", 0.1667, 0.1667, 0.2302], ["N", 0.3333, 0.5, 0.2302], ["N", 0.5, 0.8333, 0.2302], ["N", 0.5, 0.3333, 0.2302], ["N", 0.6667, 0.6667, 0.2302], ["N", 0.8333, 1.0, 0.2302], ["N", 0.6667, 0.1667, 0.2302], ["N", 0.8333, 0.5, 0.2302], ["N", 0.0, 0.8333, 0.2302], ["N", 1.0, 0.3333, 0.2302], ["H", 0.3333, 1.0, 0.2514], ["H", 0.1667, 0.1667, 0.2514], ["H", 0.3333, 0.5, 0.2514], ["H", 0.5, 0.8333, 0.2514], ["H", 0.6667, 0.6667, 0.2514], ["H", 0.6667, 0.1667, 0.2514], ["H", 0.8333, 0.5, 0.2514], ["H", 0.0, 0.8333, 0.2514], ["H", 1.0, 0.3333, 0.2514], ["O", 0.547, 0.3916, 0.8674], ["O", 0.1229, 0.803, 0.9591], ["N", 0.3355, 0.0971, 0.7229], ["Al", 0.8454, 0.651, 0.7849], ["Al", 0.6871, 0.6614, 0.6395], ["O", 0.4368, 0.6262, 0.7599], ["Al", 0.9098, 0.4115, 0.8019], ["N", 0.5138, 0.1621, 0.7748], ["O", 0.3138, 0.6423, 0.6233], ["Al", 0.5909, 0.2438, 0.8073], ["O", 0.3796, 0.0329, 0.669], ["O", 0.5285, 0.3301, 0.6852], ["O", 0.9764, 0.4541, 0.7248], ["N", 0.1516, 0.8455, 0.8418], ["O", 0.6614, 0.1302, 0.8171], ["O", 0.4488, 0.2309, 0.8269], ["O", 0.3395, 0.4844, 0.853], ["Al", 0.2683, 0.9016, 0.7341], ["Al", 0.4435, 0.9688, 0.8986], ["Al", 0.5022, 0.2092, 0.8713], ["Al", 0.5303, 0.8144, 0.7505], ["Al", 0.508, 0.2037, 0.7401], ["O", 0.1412, 0.9996, 0.9121], ["O", 0.8538, 0.3187, 0.9121], ["O", 0.3397, 0.8931, 0.8055], ["O", 0.1783, 0.0643, 0.8023], ["Al", 0.8466, 0.9997, 0.6402], ["O", 0.8413, 0.2615, 0.7758], ["Al", 0.9679, 0.7909, 0.8453], ["Al", 0.5019, 0.146, 0.9477], ["Al", 0.4662, 0.9803, 0.78], ["Al", 0.9996, 0.1821, 0.949], ["O", 0.2664, 0.5346, 0.915], ["Al", 0.3676, 0.4453, 0.747], ["N", 0.2147, 0.1869, 0.6763], ["Al", 0.175, 0.3436, 0.9047], ["Al", 0.1578, 0.3913, 0.8414], ["Ga", 0.1747, 0.1393, 0.723], ["Ga", 0.3848, 0.5439, 0.6429], ["Al", 0.6978, 0.3477, 0.6898], ["Al", 0.4709, 0.678, 0.8506], ["O", 0.2699, 0.8207, 0.9069], ["Ga", 0.6768, 0.6697, 0.7417], ["Al", 0.1585, 0.8905, 0.8027], ["Al", 0.333, 0.7002, 0.8986], ["Al", 0.8579, 0.1839, 0.6848], ["O", 0.5259, 0.6334, 0.8852], ["Al", 0.0211, 0.5828, 0.6944], ["O", 0.5089, 0.034, 0.6212], ["O", 0.3719, 0.6773, 0.9629], ["O", 0.4784, 0.4966, 0.961], ["O", 0.6873, 0.2803, 0.8646], ["Al", 0.9515, 0.6539, 0.9513], ["O", 0.9714, 0.6994, 0.9161], ["O", 0.1604, 0.882, 0.7641], ["Al", 0.643, 0.8099, 0.8944], ["Al", 0.438, 0.4509, 0.8794], ["O", 0.0086, 0.0261, 0.626], ["O", 0.7132, 0.2028, 0.6744], ["O", 0.8355, 0.7071, 0.9646], ["Al", 0.0136, 0.3343, 0.6364], ["Al", 0.8313, 0.9746, 0.7157], ["O", 0.6689, 0.6353, 0.6747], ["O", 0.6435, 0.8489, 0.8581], ["O", 0.7031, 0.3411, 0.6235], ["O", 0.3833, 0.3907, 0.7836], ["N", 0.0074, 0.1645, 0.9112], ["O", 0.4976, 0.682, 0.8158], ["N", 0.1614, 0.343, 0.9594], ["Al", 0.0439, 0.0729, 0.8223], ["Al", 0.8496, 0.4999, 0.6392], ["O", 0.9495, 0.5015, 0.962], ["O", 0.7255, 0.8356, 0.6254], ["O", 0.6818, 0.2891, 0.7257], ["O", 0.6115, 0.9516, 0.7765], ["O", 0.2931, 0.1202, 0.6215], ["Al", 0.9157, 0.2395, 0.8904], ["O", 0.3464, 0.7297, 0.8616], ["O", 0.0397, 0.4135, 0.8216], ["O", 0.1619, 0.6355, 0.6725], ["Al", 0.9868, 0.9976, 0.8956], ["N", 0.843, 0.1616, 0.6262], ["O", 0.406, 0.878, 0.7465], ["N", 0.3616, 0.4968, 0.6789], ["N", 0.2179, 0.3235, 0.7276], ["O", 0.8003, 0.1077, 0.8672], ["Ga", 0.0368, 0.6105, 0.7492], ["O", 0.211, 0.826, 0.6231], ["Al", 0.1735, 0.1614, 0.6397], ["N", 0.3629, 0.1832, 0.9579], ["O", 0.6657, 0.8439, 0.9633], ["Al", 0.4995, 0.5769, 0.7914], ["Al", 0.1733, 0.6571, 0.6379], ["Al", 0.6576, 0.1154, 0.8533], ["Al", 0.5133, 0.8426, 0.9498], ["Al", 0.3417, 0.9959, 0.6353], ["N", 0.6551, 0.3171, 0.9587], ["O", 0.6657, 0.6092, 0.7814], ["N", 0.8121, 0.838, 0.91], ["N", 0.5224, 0.5441, 0.6223], ["O", 0.5011, 0.9918, 0.962], ["N", 0.9686, 0.9631, 0.8571], ["N", 0.8735, 0.0445, 0.8116], ["O", 0.8308, 0.0145, 0.6767], ["Al", 0.8105, 0.9716, 0.846], ["Al", 0.1404, 0.8447, 0.9216], ["O", 0.1596, 0.3131, 0.6238], ["N", 0.8519, 0.4968, 0.6766], ["N", 0.4705, 0.0208, 0.8619], ["Ga", 0.0117, 0.8398, 0.7351], ["N", 0.8271, 0.6337, 0.8624], ["Al", 0.3017, 0.1622, 0.9215], ["Al", 0.3237, 0.8676, 0.8432], ["Ga", 0.6776, 0.1699, 0.6366], ["N", 0.9478, 0.5612, 0.7814], ["N", 0.0093, 0.4957, 0.6243], ["O", 0.1779, 0.2528, 0.8277], ["N", 0.5142, 0.8501, 0.9118], ["O", 0.0818, 0.3585, 0.8751], ["Al", 0.364, 0.1618, 0.6854], ["Al", 0.8059, 0.66, 0.8991], ["Al", 0.7634, 0.0892, 0.7932], ["O", 0.0293, 0.3093, 0.6731], ["O", 0.8544, 0.2007, 0.9627], ["Al", 0.2034, 0.3432, 0.6897], ["O", 0.8515, 0.6878, 0.7469], ["O", 0.5316, 0.4954, 0.7278], ["O", 0.746, 0.4071, 0.8167], ["N", 0.3325, 0.3284, 0.9069], ["Al", 0.5219, 0.497, 0.6896], ["O", 0.8431, 0.1516, 0.7211], ["Al", 0.8407, 0.2926, 0.7396], ["Al", 0.3216, 0.502, 0.9487], ["Al", 0.5552, 0.4089, 0.9423], ["O", 0.6786, 0.5257, 0.9195], ["Al", 0.8249, 0.3337, 0.9462], ["N", 0.6747, 0.828, 0.7301], ["Al", 0.817, 0.8473, 0.9485], ["Al", 0.3141, 0.2412, 0.8088], ["N", 0.9981, 0.9874, 0.7234], ["N", 0.1037, 0.7412, 0.7195], ["Al", 0.7229, 0.4521, 0.8531], ["N", 0.4547, 0.1355, 0.9099], ["O", 0.9596, 0.0092, 0.9625], ["O", 0.9506, 0.7935, 0.8068], ["O", 0.8238, 0.6359, 0.6238]]}, "structure_after_r2scan": {"lattice_angstrom": [[9.567, 5.524, 0.0], [-9.567, 5.524, 0.0], [0.0, 0.0, 47.919]], "sites_fractional": [["Ga", 0.003, 0.4964, 0.5848], ["Ga", 0.1726, 0.8293, 0.5848], ["Ga", 0.0038, 0.9995, 0.5864], ["Ga", 0.1709, 0.3311, 0.584], ["Ga", 0.3365, 0.6612, 0.585], ["Ga", 0.3348, 0.163, 0.5837], ["Ga", 0.5043, 0.5021, 0.5858], ["Ga", 0.6739, 0.8267, 0.5868], ["Ga", 0.5065, 1.0, 0.5831], ["Ga", 0.6716, 0.3339, 0.5849], ["Ga", 0.8362, 0.662, 0.5851], ["Ga", 0.8379, 0.1634, 0.5857], ["N", 0.1707, 0.6639, 0.5714], ["N", 0.3371, 0.9968, 0.5712], ["N", 0.1681, 0.1635, 0.5716], ["N", 0.3348, 0.4962, 0.5712], ["N", 0.5066, 0.8302, 0.5736], ["N", 0.5027, 0.3312, 0.5727], ["N", 0.6746, 0.6665, 0.571], ["N", 0.8366, 0.9964, 0.5725], ["N", 0.6733, 0.1673, 0.5716], ["N", 0.8375, 0.4984, 0.5712], ["N", 0.0053, 0.8328, 0.5738], ["N", 0.0031, 0.3295, 0.5717], ["Ga", 0.167, 0.6661, 0.5311], ["Ga", 0.3335, 0.9995, 0.5307], ["Ga", 0.1663, 0.1663, 0.531], ["Ga", 0.3335, 0.4994, 0.531], ["Ga", 0.5013, 0.8323, 0.5317], ["Ga", 0.5007, 0.3338, 0.5316], ["Ga", 0.6678, 0.667, 0.5311], ["Ga", 0.8335, 0.9994, 0.5317], ["Ga", 0.6683, 0.1676, 0.531], ["Ga", 0.8339, 0.5001, 0.531], ["Ga", 0.0003, 0.8334, 0.5319], ["Ga", 0.0002, 0.3328, 0.5312], ["N", 0.0, 0.5, 0.518], ["N", 0.1667, 0.8333, 0.518], ["N", 0.0, 0.0, 0.518], ["N", 0.1667, 0.3333, 0.518], ["N", 0.3333, 0.6667, 0.518], ["N", 0.3333, 0.1667, 0.518], ["N", 0.5, 0.5, 0.518], ["N", 0.6667, 0.8333, 0.518], ["N", 0.5, 0.0, 0.518], ["N", 0.6667, 0.3333, 0.518], ["N", 0.8333, 0.6667, 0.518], ["N", 0.8333, 0.1667, 0.518], ["Ga", 0.0, 0.5, 0.4771], ["Ga", 0.1667, 0.8333, 0.4771], ["Ga", 0.0, 0.0, 0.4771], ["Ga", 0.1667, 0.3333, 0.4771], ["Ga", 0.3333, 0.6667, 0.4771], ["Ga", 0.3333, 0.1667, 0.4771], ["Ga", 0.5, 0.5, 0.4771], ["Ga", 0.6667, 0.8333, 0.4771], ["Ga", 0.5, 0.0, 0.4771], ["Ga", 0.6667, 0.3333, 0.4771], ["Ga", 0.8333, 0.6667, 0.4771], ["Ga", 0.8333, 0.1667, 0.4771], ["N", 0.1667, 0.6667, 0.4638], ["N", 0.3333, 1.0, 0.4638], ["N", 0.1667, 0.1667, 0.4638], ["N", 0.3333, 0.5, 0.4638], ["N", 0.5, 0.8333, 0.4638], ["N", 0.5, 0.3333, 0.4638], ["N", 0.6667, 0.6667, 0.4638], ["N", 0.8333, 1.0, 0.4638], ["N", 0.6667, 0.1667, 0.4638], ["N", 0.8333, 0.5, 0.4638], ["N", 0.0, 0.8333, 0.4638], ["N", 1.0, 0.3333, 0.4638], ["Ga", 0.1667, 0.6667, 0.4229], ["Ga", 0.3333, 1.0, 0.4229], ["Ga", 0.1667, 0.1667, 0.4229], ["Ga", 0.3333, 0.5, 0.4229], ["Ga", 0.5, 0.8333, 0.4229], ["Ga", 0.5, 0.3333, 0.4229], ["Ga", 0.6667, 0.6667, 0.4229], ["Ga", 0.8333, 1.0, 0.4229], ["Ga", 0.6667, 0.1667, 0.4229], ["Ga", 0.8333, 0.5, 0.4229], ["Ga", 0.0, 0.8333, 0.4229], ["Ga", 1.0, 0.3333, 0.4229], ["N", 0.0, 0.5, 0.4096], ["N", 0.1667, 0.8333, 0.4096], ["N", 0.0, 0.0, 0.4096], ["N", 0.1667, 0.3333, 0.4096], ["N", 0.3333, 0.6667, 0.4096], ["N", 0.3333, 0.1667, 0.4096], ["N", 0.5, 0.5, 0.4096], ["N", 0.6667, 0.8333, 0.4096], ["N", 0.5, 0.0, 0.4096], ["N", 0.6667, 0.3333, 0.4096], ["N", 0.8333, 0.6667, 0.4096], ["N", 0.8333, 0.1667, 0.4096], ["Ga", 0.0, 0.5, 0.3687], ["Ga", 0.1667, 0.8333, 0.3687], ["Ga", 0.0, 0.0, 0.3687], ["Ga", 0.1667, 0.3333, 0.3687], ["Ga", 0.3333, 0.6667, 0.3687], ["Ga", 0.3333, 0.1667, 0.3687], ["Ga", 0.5, 0.5, 0.3687], ["Ga", 0.6667, 0.8333, 0.3687], ["Ga", 0.5, 0.0, 0.3687], ["Ga", 0.6667, 0.3333, 0.3687], ["Ga", 0.8333, 0.6667, 0.3687], ["Ga", 0.8333, 0.1667, 0.3687], ["N", 0.1667, 0.6667, 0.3554], ["N", 0.3333, 1.0, 0.3554], ["N", 0.1667, 0.1667, 0.3554], ["N", 0.3333, 0.5, 0.3554], ["N", 0.5, 0.8333, 0.3554], ["N", 0.5, 0.3333, 0.3554], ["N", 0.6667, 0.6667, 0.3554], ["N", 0.8333, 1.0, 0.3554], ["N", 0.6667, 0.1667, 0.3554], ["N", 0.8333, 0.5, 0.3554], ["N", 0.0, 0.8333, 0.3554], ["N", 1.0, 0.3333, 0.3554], ["H", 0.3333, 1.0, 0.3341], ["H", 0.1667, 0.1667, 0.3341], ["H", 0.3333, 0.5, 0.3341], ["H", 0.5, 0.8333, 0.3341], ["H", 0.6667, 0.6667, 0.3341], ["H", 0.6667, 0.1667, 0.3341], ["H", 0.8333, 0.5, 0.3341], ["H", 0.0, 0.8333, 0.3341], ["H", 1.0, 0.3333, 0.3341], ["Ga", 0.9927, 0.4994, 0.0004], ["Ga", 0.1627, 0.8359, 0.998], ["Ga", 0.9968, 0.0043, 0.001], ["Ga", 0.1628, 0.3365, 0.999], ["Ga", 0.3315, 0.6673, 0.001], ["Ga", 0.3283, 0.1712, 0.9963], ["Ga", 0.494, 0.5, 0.0004], ["Ga", 0.6635, 0.8369, 0.0027], ["Ga", 0.4959, 0.002, 0.0019], ["Ga", 0.6595, 0.3334, 0.9984], ["Ga", 0.8273, 0.6725, 0.0035], ["Ga", 0.83, 0.1702, 0.0013], ["N", 0.1628, 0.6682, 0.0119], ["N", 0.3271, 0.0005, 0.0123], ["N", 0.164, 0.1688, 0.013], ["N", 0.3301, 0.5015, 0.014], ["N", 0.4961, 0.8356, 0.0142], ["N", 0.4959, 0.3348, 0.0131], ["N", 0.6589, 0.6679, 0.0143], ["N", 0.8297, 0.0035, 0.0146], ["N", 0.663, 0.169, 0.0137], ["N", 0.8264, 0.5023, 0.0136], ["N", 0.9998, 0.8385, 0.0138], ["N", 0.9964, 0.3374, 0.0142], ["Ga", 0.1659, 0.6671, 0.0536], ["Ga", 0.3316, 0.0005, 0.0534], ["Ga", 0.1675, 0.1674, 0.0536], ["Ga", 0.3327, 0.4995, 0.0543], ["Ga", 0.4993, 0.8337, 0.0549], ["Ga", 0.4994, 0.3329, 0.0536], ["Ga", 0.6648, 0.6659, 0.0549], ["Ga", 0.8336, 0.0011, 0.0549], ["Ga", 0.6666, 0.1676, 0.0543], ["Ga", 0.8318, 0.4991, 0.0542], ["Ga", 0.0014, 0.835, 0.0544], ["Ga", 0.0004, 0.3341, 0.0544], ["N", 0.0, 0.5, 0.0676], ["N", 0.1667, 0.8333, 0.0676], ["N", 0.0, 0.0, 0.0676], ["N", 0.1667, 0.3333, 0.0676], ["N", 0.3333, 0.6667, 0.0676], ["N", 0.3333, 0.1667, 0.0676], ["N", 0.5, 0.5, 0.0676], ["N", 0.6667, 0.8333, 0.0676], ["N", 0.5, 0.0, 0.0676], ["N", 0.6667, 0.3333, 0.0676], ["N", 0.8333, 0.6667, 0.0676], ["N", 0.8333, 0.1667, 0.0676], ["Ga", 0.0, 0.5, 0.1084], ["Ga", 0.1667, 0.8333, 0.1084], ["Ga", 0.0, 0.0, 0.1084], ["Ga", 0.1667, 0.3333, 0.1084], ["Ga", 0.3333, 0.6667, 0.1084], ["Ga", 0.3333, 0.1667, 0.1084], ["Ga", 0.5, 0.5, 0.1084], ["Ga", 0.6667, 0.8333, 0.1084], ["Ga", 0.5, 0.0, 0.1084], ["Ga", 0.6667, 0.3333, 0.1084], ["Ga", 0.8333, 0.6667, 0.1084], ["Ga", 0.8333, 0.1667, 0.1084], ["N", 0.1667, 0.6667, 0.1218], ["N", 0.3333, 1.0, 0.1218], ["N", 0.1667, 0.1667, 0.1218], ["N", 0.3333, 0.5, 0.1218], ["N", 0.5, 0.8333, 0.1218], ["N", 0.5, 0.3333, 0.1218], ["N", 0.6667, 0.6667, 0.1218], ["N", 0.8333, 1.0, 0.1218], ["N", 0.6667, 0.1667, 0.1218], ["N", 0.8333, 0.5, 0.1218], ["N", 0.0, 0.8333, 0.1218], ["N", 1.0, 0.3333, 0.1218], ["Ga", 0.1667, 0.6667, 0.1626], ["Ga", 0.3333, 1.0, 0.1626], ["Ga", 0.1667, 0.1667, 0.1626], ["Ga", 0.3333, 0.5, 0.1626], ["Ga", 0.5, 0.8333, 0.1626], ["Ga", 0.5, 0.3333, 0.1626], ["Ga", 0.6667, 0.6667, 0.1626], ["Ga", 0.8333, 1.0, 0.1626], ["Ga", 0.6667, 0.1667, 0.1626], ["Ga", 0.8333, 0.5, 0.1626], ["Ga", 0.0, 0.8333, 0.1626], ["Ga", 1.0, 0.3333, 0.1626], ["N", 0.0, 0.5, 0.176], ["N", 0.1667, 0.8333, 0.176], ["N", 0.0, 0.0, 0.176], ["N", 0.1667, 0.3333, 0.176], ["N", 0.3333, 0.6667, 0.176], ["N", 0.3333, 0.1667, 0.176], ["N", 0.5, 0.5, 0.176], ["N", 0.6667, 0.8333, 0.176], ["N", 0.5, 0.0, 0.176], ["N", 0.6667, 0.3333, 0.176], ["N", 0.8333, 0.6667, 0.176], ["N", 0.8333, 0.1667, 0.176], ["Ga", 0.0, 0.5, 0.2168], ["Ga", 0.1667, 0.8333, 0.2168], ["Ga", 0.0, 0.0, 0.2168], ["Ga", 0.1667, 0.3333, 0.2168], ["Ga", 0.3333, 0.6667, 0.2168], ["Ga", 0.3333, 0.1667, 0.2168], ["Ga", 0.5, 0.5, 0.2168], ["Ga", 0.6667, 0.8333, 0.2168], ["Ga", 0.5, 0.0, 0.2168], ["Ga", 0.6667, 0.3333, 0.2168], ["Ga", 0.8333, 0.6667, 0.2168], ["Ga", 0.8333, 0.1667, 0.2168], ["N", 0.1667, 0.6667, 0.2302], ["N", 0.3333, 1.0, 0.2302], ["N", 0.1667, 0.1667, 0.2302], ["N", 0.3333, 0.5, 0.2302], ["N", 0.5, 0.8333, 0.2302], ["N", 0.5, 0.3333, 0.2302], ["N", 0.6667, 0.6667, 0.2302], ["N", 0.8333, 1.0, 0.2302], ["N", 0.6667, 0.1667, 0.2302], ["N", 0.8333, 0.5, 0.2302], ["N", 0.0, 0.8333, 0.2302], ["N", 1.0, 0.3333, 0.2302], ["H", 0.3333, 1.0, 0.2514], ["H", 0.1667, 0.1667, 0.2514], ["H", 0.3333, 0.5, 0.2514], ["H", 0.5, 0.8333, 0.2514], ["H", 0.6667, 0.6667, 0.2514], ["H", 0.6667, 0.1667, 0.2514], ["H", 0.8333, 0.5, 0.2514], ["H", 0.0, 0.8333, 0.2514], ["H", 1.0, 0.3333, 0.2514], ["O", 0.547, 0.3898, 0.8685], ["O", 0.1202, 0.8005, 0.9593], ["N", 0.3335, 0.0933, 0.7236], ["Al", 0.8449, 0.648, 0.7851], ["Al", 0.6852, 0.6598, 0.6398], ["O", 0.4377, 0.6215, 0.7603], ["Al", 0.9112, 0.4107, 0.8021], ["N", 0.5102, 0.1586, 0.7756], ["O", 0.311, 0.6394, 0.6235], ["Al", 0.5907, 0.24, 0.8079], ["O", 0.3794, 0.032, 0.6693], ["O", 0.5272, 0.3271, 0.6853], ["O", 0.9738, 0.4501, 0.725], ["N", 0.1477, 0.8367, 0.842], ["O", 0.6597, 0.1251, 0.8173], ["O", 0.4485, 0.2258, 0.8284], ["O", 0.3378, 0.48, 0.8544], ["Al", 0.2657, 0.8968, 0.7346], ["Al", 0.4408, 0.9671, 0.8983], ["Al", 0.4969, 0.2043, 0.8696], ["Al", 0.5287, 0.8108, 0.7509], ["Al", 0.5056, 0.1997, 0.7409], ["O", 0.1396, 0.9986, 0.9122], ["O", 0.8543, 0.3164, 0.9121], ["O", 0.3384, 0.8889, 0.8057], ["O", 0.1792, 0.0602, 0.8029], ["Al", 0.8461, 0.9987, 0.6408], ["O", 0.841, 0.2593, 0.7764], ["Al", 0.9662, 0.7874, 0.8452], ["Al", 0.4971, 0.1412, 0.9473], ["Al", 0.4657, 0.9771, 0.7806], ["Al", 0.9994, 0.1835, 0.9487], ["O", 0.2619, 0.532, 0.9151], ["Al", 0.3672, 0.4404, 0.7476], ["N", 0.2134, 0.1838, 0.6766], ["Al", 0.1752, 0.3438, 0.9035], ["Al", 0.1586, 0.3886, 0.841], ["Ga", 0.1723, 0.1348, 0.7246], ["Ga", 0.3829, 0.5423, 0.6438], ["Al", 0.6962, 0.3449, 0.6906], ["Al", 0.4686, 0.6744, 0.8509], ["O", 0.27, 0.8183, 0.9079], ["Ga", 0.6745, 0.6662, 0.7423], ["Al", 0.1561, 0.8842, 0.8031], ["Al", 0.3329, 0.698, 0.8988], ["Al", 0.8567, 0.1813, 0.6859], ["O", 0.523, 0.6327, 0.8865], ["Al", 0.0196, 0.5788, 0.6949], ["O", 0.5081, 0.0336, 0.6215], ["O", 0.3742, 0.6741, 0.9628], ["O", 0.4773, 0.4917, 0.961], ["O", 0.6844, 0.2752, 0.8646], ["Al", 0.9481, 0.6531, 0.9506], ["O", 0.9718, 0.7012, 0.9158], ["O", 0.1566, 0.8763, 0.7645], ["Al", 0.6429, 0.8106, 0.8941], ["Al", 0.4396, 0.4507, 0.8802], ["O", 0.008, 0.0264, 0.6261], ["O", 0.7113, 0.1993, 0.675], ["O", 0.8364, 0.7102, 0.9649], ["Al", 0.0129, 0.3337, 0.6374], ["Al", 0.8284, 0.9706, 0.7169], ["O", 0.6663, 0.6317, 0.6748], ["O", 0.642, 0.8435, 0.8577], ["O", 0.7023, 0.3389, 0.6236], ["O", 0.3834, 0.3856, 0.7843], ["N", 0.0095, 0.1652, 0.9111], ["O", 0.49, 0.674, 0.8162], ["N", 0.1598, 0.3425, 0.9602], ["Al", 0.0435, 0.0697, 0.8222], ["Al", 0.8476, 0.4979, 0.6398], ["O", 0.9445, 0.5002, 0.962], ["O", 0.726, 0.835, 0.6255], ["O", 0.6797, 0.2855, 0.7264], ["O", 0.6111, 0.9483, 0.7768], ["O", 0.2916, 0.1183, 0.6215], ["Al", 0.9144, 0.237, 0.8899], ["O", 0.344, 0.7255, 0.862], ["O", 0.0435, 0.4141, 0.8212], ["O", 0.1588, 0.627, 0.6727], ["Al", 0.9862, 0.997, 0.8953], ["N", 0.8417, 0.1603, 0.6264], ["O", 0.4044, 0.8746, 0.7469], ["N", 0.361, 0.4944, 0.6797], ["N", 0.2163, 0.3196, 0.7284], ["O", 0.7969, 0.1016, 0.8679], ["Ga", 0.0354, 0.6081, 0.7495], ["O", 0.2101, 0.8247, 0.6235], ["Al", 0.1736, 0.1608, 0.6403], ["N", 0.356, 0.1725, 0.9583], ["O", 0.6654, 0.844, 0.9633], ["Al", 0.4984, 0.572, 0.7919], ["Al", 0.1717, 0.6551, 0.6384], ["Al", 0.6549, 0.11, 0.8535], ["Al", 0.5123, 0.8407, 0.9494], ["Al", 0.3409, 0.9951, 0.6358], ["N", 0.6504, 0.3134, 0.9583], ["O", 0.6649, 0.605, 0.7823], ["N", 0.8119, 0.8384, 0.9099], ["N", 0.5204, 0.5447, 0.6226], ["O", 0.4996, 0.9889, 0.9622], ["N", 0.9693, 0.9612, 0.8571], ["N", 0.8737, 0.0421, 0.8119], ["O", 0.8302, 0.0132, 0.6771], ["Al", 0.8101, 0.9674, 0.8458], ["Al", 0.1407, 0.8449, 0.9215], ["O", 0.1577, 0.3117, 0.6239], ["N", 0.8503, 0.493, 0.6769], ["N", 0.4675, 0.0164, 0.8619], ["Ga", 0.0091, 0.8358, 0.7357], ["N", 0.8252, 0.6302, 0.8623], ["Al", 0.2992, 0.16, 0.9217], ["Al", 0.3201, 0.8618, 0.8431], ["Ga", 0.6768, 0.1685, 0.6374], ["N", 0.9487, 0.5604, 0.7819], ["N", 0.0072, 0.4941, 0.6245], ["O", 0.1792, 0.2493, 0.8282], ["N", 0.5147, 0.8512, 0.9117], ["O", 0.0794, 0.3552, 0.8745], ["Al", 0.362, 0.1586, 0.6863], ["Al", 0.8067, 0.6607, 0.8987], ["Al", 0.7635, 0.0863, 0.7934], ["O", 0.0274, 0.3054, 0.6736], ["O", 0.8536, 0.201, 0.9628], ["Al", 0.2034, 0.3395, 0.6906], ["O", 0.8486, 0.6832, 0.7472], ["O", 0.5306, 0.49, 0.7282], ["O", 0.7452, 0.4032, 0.8171], ["N", 0.3345, 0.3319, 0.9087], ["Al", 0.5211, 0.4933, 0.6903], ["O", 0.8403, 0.1484, 0.7218], ["Al", 0.8393, 0.2903, 0.7404], ["Al", 0.3207, 0.4963, 0.948], ["Al", 0.5552, 0.4084, 0.941], ["O", 0.6849, 0.5283, 0.9202], ["Al", 0.8217, 0.3318, 0.9458], ["N", 0.6703, 0.8226, 0.73], ["Al", 0.817, 0.8487, 0.9482], ["Al", 0.3143, 0.2361, 0.8093], ["N", 0.9947, 0.9846, 0.7251], ["N", 0.1025, 0.7379, 0.7195], ["Al", 0.7221, 0.4482, 0.8534], ["N", 0.4514, 0.134, 0.9097], ["O", 0.9583, 0.0102, 0.9627], ["O", 0.9493, 0.7917, 0.8069], ["O", 0.8211, 0.633, 0.6239]]}, "definitions": "The barrier for holes is the channel's valence edge less the insulator's, and that for electrons is the insulator's conduction edge less the channel's. By our own rule, the glass's valence edge passes over one filled level for every 20 anions, which in oxides usually puts it 0.2 to 0.7 eV under the highest, and with nitrogen can put it further. Its conduction edge passes over up to as many empty levels that are spread over fewer than ten atoms.", "run_times": ["r²SCAN and HSE06 on the channel's crystal (4 atoms): 11 s on 16 vCPUs (Intel Xeon).", "melt, quench and vibrations of the glass with PET-MAD, 6 runs (129 atoms): 2,273 to 2,385 s each on 4 vCPUs (AMD EPYC).", "r²SCAN relaxation of the glass in the DFT code, 6 runs (129 atoms): 110 to 417 s each on 16 vCPUs (AMD EPYC, Intel Xeon).", "levels of the glass in the DFT code, once with HSE06 and twice with dielectric-dependent PBE0, 6 runs (129 atoms): 195 to 565 s each on 16 vCPUs (Intel Xeon).", "melt and quench of the insulator on the channel with PET-MAD, 10 runs (314 atoms): 904 to 1,890 s each on 16 vCPUs (AMD EPYC, Intel Xeon).", "r²SCAN relaxation of the stack in the DFT code, 10 runs (404 atoms): 297 to 702 s each on 16 vCPUs (AMD EPYC, Intel Xeon)."]}